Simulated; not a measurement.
{"formula": "GeO2", "space_group": "P4_2/mnm", "property": "point defect", "of": {"defect": "C on O's site"}, "method": {"name": "DD-RSH-CAM supercell at one k-point, with the atoms held where r²SCAN left them after a search in PBEsol, and corrected for its size", "program": "VASP 6.6.1, with our DFT code for the band gap and the permittivities, and pydefect 0.10.1 for the correction", "known_error": "Four deep acceptors' levels were 0.4 to 1.2 eV deeper than measured."}, "notes": ["Charges from 0 to −2 were calculated, in a supercell of 96 atoms whose images lie 10.5 Å apart. There, at one mean-value k-point, away from Γ, VASP relaxed six defect structures with PBEsol, and then, with r²SCAN, the best at each charge that the defect held. A relaxation stops, often at its first step in the second functional, once it is predicted to gain under 4 meV more in the first or 8 meV in the second, and that gain is counted. One that runs out of steps may have up to 50 meV left. The size correction (after Kumagai and Oba) uses a static permittivity of 10.4 to 14.1 by axis.", "Only the nearest neighbours are listed, so longer bonds may be left out.", "In our tests on nine oxides of Zn, Cd or main-group metals, DD-RSH-CAM's gap was always wider than the measured one, by 0.7 eV on average. So this gap may be too wide, and levels may lie nearer one edge or both than is given.", "The remaining notes are on the crystal's structure and ground state.", "The gap in r²SCAN is typically 20 to 30% too narrow, by our tests."], "caution": "Some of these results are doubtful; see the notes after them.", "values": {"host_band_gap_eV": 5.13, "stable_charges": [0, -1], "further_charges_may_be_stable": true, "transition_levels": [{"charges": "0/-1", "above_valence_band_eV": 3.18, "below_conduction_band_eV": 1.96}]}, "structure": {"cell": {"a": 4.411, "c": 2.87}, "sites": [["Ge", "2a", 0, 0, 0], ["O", "4f", 0.306, 0.306, 0]], "relaxed_in": "r²SCAN", "starting_structure": "a calculated one from the Materials Project"}, "ground_state": {"method": "r²SCAN", "program": "our DFT code", "energy_above_hull_meV_per_atom": 0, "magnetic_order": "none"}, "notes_on_the_results": {"notes": ["VASP then ran DD-RSH-CAM on three of the defect's structures and on the perfect cell, with the atoms held. Those are the states that were stable in r²SCAN or might become so, and the hybrid hasn't tested any other charge. The valence-band top is the perfect cell's highest level, moved by r²SCAN's step from its k-point to the true top, and the gap of 5.1 eV is DD-RSH-CAM's by our DFT code. DD-RSH-CAM's share of exact exchange falls from 100% at short range to 25% at long range, which is the inverse of the crystal's electronic permittivity, and is half way between at 0.3 Å.", "As the Fermi level rises through the gap, the defect's charge goes from 0 to −1. (0/−1) lies 3.18 eV above the valence-band top and 1.96 eV below the conduction-band bottom. No positive state was found to be stable in the gap.", "Counting from the valence-band top, the study from r²SCAN's energies, in HSE06's gap of 3.7 eV, has (0/−1) at 2.20 eV. That puts (0/−1) 1.53 eV below HSE06's conduction-band bottom.", "At a charge of −1, with one unpaired electron and 75% of the atoms' spin on one C, it has 3 Ge at 1.88 Å, where O had 3 Ge at 1.88 to 1.91 Å. At a charge of 0, it has 3 Ge at 1.93 Å, where O had 3 Ge at 1.88 to 1.91 Å.", "At a charge of 0, DD-RSH-CAM leaves a force of 0.9 eV/Å, net of any in the perfect cell, on an atom, so that state might gain up to some tenths of an eV by relaxing.", "No run was made at a positive charge, since the search stops where PBEsol shows no level of the defect's own for more holes, so such a state isn't ruled out.", "The remaining notes are on the crystal's structure and ground state.", "The crystal's relaxation began in space group Pnnm with 6 atoms in the primitive cell, and ended within 0.03 Å of the higher symmetry of space group P4_2/mnm."]}, "run_times": {"this_property": ["Our DFT code, r²SCAN DFPT permittivity and Born charges with their ground state (6 atoms, 250 k-points, further k-points of its own for the field's response): 10 s on 4 vCPUs (AMD EPYC).", "Our DFT code, RPA@r²SCAN dielectric matrix at one q-point with its ground state (6 atoms, 8 k-points, 501 empty bands, 150 eV screening cutoff): 4 s on 4 vCPUs (AMD EPYC).", "Our DFT code, DD-RSH-CAM single point (6 atoms, 200 k-points): 9 s on 16 vCPUs (AMD EPYC).", "Our DFT code, r²SCAN single point (6 atoms, 160 k-points): 4 s on 4 vCPUs (AMD EPYC).", "Our DFT code, HSE06 single point (6 atoms, 200 k-points): 8 s on 16 vCPUs (AMD EPYC).", "Our DFT code, r²SCAN single point with band energies (6 atoms, 490 k-points, bands at 4 k-points): 6 s on 4 vCPUs (AMD EPYC).", "Our DFT code, r²SCAN DFPT Γ-point phonons, permittivity and Born charges with their ground state (6 atoms, 250 k-points, further k-points of its own for the field's response): 23 s on 4 vCPUs (AMD EPYC).", "pydefect, finite-size charge corrections, 7 runs: 2 to 3 s each on 4 vCPUs (AMD EPYC), summing to 17 s.", "Its runs, timed or not, include those on the perfect crystal, and the semilocal search for the defect's structures."]}}